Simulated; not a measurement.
{"formula": "Sb2TeSe2", "space_group": "R-3m", "property": "thermal expansion", "method": {"name": "harmonic phonons by finite displacements in r²SCAN+rVV10", "program": "Our DFT code for the forces and phonopy 4.13 for the interpolation, with our own scripts for the force constants and sums", "known_error": "In our tests of r²SCAN, 11 of 136 crystals with a measured structure had an imaginary mode, and in 7 crystals whose lowest mode was at 20i to 73i cm⁻¹, VASP's lay within 9 cm⁻¹ of it."}, "notes": ["Wavevectors q are in the reciprocal axes of the conventional cell.", "The values leave out spin–orbit coupling.", "The remaining notes are on the crystal's structure and ground state.", "Without spin–orbit coupling, a narrow gap in r²SCAN+rVV10 of a compound of Sb, Te, Hg or Tl can be too wide as well as too narrow.", "With spin–orbit coupling a gap in r²SCAN+rVV10 is usually too narrow, so it needn't be nearer the real one than the gap without."], "caution": "Some of these results are doubtful; see the notes after them.", "values": {"mean_linear_expansion_at_300_K_1e-6_per_K": null}, "structure": {"cell": {"a": 4.117, "c": 29.584}, "sites": [["Sb", "6c", 0, 0, 0.403], ["Te", "3a", 0, 0, 0], ["Se", "6c", 0, 0, 0.2131]], "relaxed_in": "r²SCAN+rVV10", "starting_structure": "a calculated one from the Materials Project"}, "ground_state": {"method": "r²SCAN+rVV10", "program": "our DFT code", "energy_above_hull_meV_per_atom": 47, "magnetic_order": "none"}, "notes_on_the_results": {"notes": ["No expansion was calculated, since the quasi-harmonic approximation needs every phonon to be real.", "There are imaginary modes at 1 of the 4 wavevectors that were calculated. The lowest calculated mode is 13i cm⁻¹ at q = (0, 1/2, 1). It has 95% of its kinetic energy on Sb, and moves the atoms mostly along c. Sb moves furthest. So the crystal would probably distort at 0 K, unless zero-point motion prevents it. Heat can make such a structure stable, which harmonic phonons can't show.", "The remaining notes are on the crystal's structure and ground state.", "Another structure of this formula, one from the Materials Project in space group R3m, lies 38 meV per atom below the crystal."]}, "run_times": {"this_property": ["Our DFT code, r²SCAN+rVV10 single point (5 atoms, 400 k-points): 16 s on 4 vCPUs (AMD EPYC).", "Our DFT code, r²SCAN+rVV10 single point, 21 runs: from 12 s (5 atoms, 400 k-points) to 44 s (10 atoms, 200 k-points) on 16 vCPUs, summing to 7.4 min.", "Our DFT code, r²SCAN DFPT permittivity and Born charges with their ground state (5 atoms, 338 k-points, 3,136-point k-mesh for the density and further k-points of its own for the field's response): 43 s on 16 vCPUs (AMD EPYC).", "phonopy, phonon spectrum and thermal properties from given force constants (5 atoms): 2 s on 4 vCPUs (AMD EPYC).", "phonopy, phonon density of states from given force constants (5 atoms): 2 s on 4 vCPUs (AMD EPYC).", "Together these used 2.2 vCPU-hours."]}}